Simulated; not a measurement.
{"material": "AlN with Li on 12.5% of the cation sites and Ta on 12.5% of the cation sites, stress-free", "series": ["AlN with 6 Li on cation sites and 6 X on cation sites, in a cell of 48 formula units, stress-free: the element X changes", "AlN with n Li on cation sites and n Ta on cation sites, in a cell of 48 formula units, stress-free: the number n changes"], "method": "Plane-wave PAW DFT in our DFT code, with static nuclei, in a neutral periodic cell of 48 formula units, Al36Li6Ta6N48. Structures were searched with the learned potential PET-MAD, which also proposed the steps, and relaxed on r²SCAN+rVV10's forces at the k-point (¼, ¼, ¼). Values in r²SCAN, PBEsol and LDA are each relaxed again in that functional, on its own lattice, and HSE06's are single points on the r²SCAN+rVV10 structures. Energies, gaps and charges are taken on four k-points that include Γ, after a search for lower electronic states, which also tries spin in the main method, and in the others if the gap is narrow. A gap is between the last filled and the first empty level there, a defect's included. The smooth cutoff is centred at 570 eV, or 510 eV in HSE06. The cell's size and c/a are free, and it keeps its hexagonal or cubic shape. The cations are in one fixed quasi-random arrangement. Coordinations are Hoppe's effective ones, with their weighted bond lengths. The layered structure is the wurtzite's own cell, relaxed with each column's mean buckling held at zero, so it needn't be a minimum. Rock salt and zinc blende have a quasi-random arrangement of their own. Two cells' levels are lined up by the mean electrostatic potential at their N atoms. There is no vibrational, surface or interface energy.", "known_errors": ["The checks against measurements give mean differences, for r²SCAN+rVV10 unless another method is named. Our marks were set beforehand. A value's is in brackets, and changes between compositions or stresses have to be within 50% of their size, with 80% going the right way.", "The lattice constant a, against AlScN and GaScN films: 0.8% off on 13 values (mark 1%); the changes are 31% off; 9 of 9 go the right way. This met our marks.", "The ratio c/a, against AlScN, AlBN, GaScN and ZnMgO films: 0.9% off on 20 values (mark 1.5%); the changes are 33% off; 12 of 12 go the right way. This met our marks.", "The HSE06 gap, against AlScN, AlBN, AlYN and ZnMgO films: 12% off on 13 values (mark 10%); the changes are 39% off; 7 of 8 go the right way. This missed our marks.", "The dopant's share past which rock salt is lower than wurtzite, against where it first appears in films: 33% off on 4 values (mark 25%). This missed our marks. It's 49% against 35 to 40% in AlScN, 37% against 58% in ZnMgO, and 19% against 30% in AlCrN.", "Other dopants weren't checked, nor the effects of vacancies or strain.", "VASP's r²SCAN+rVV10 differs by 1% on 7 energies (of 339 meV per formula unit on average).", "In undoped crystals, on 33 energies (of 350 meV per formula unit on average), the differences from the RPA are 3% for r²SCAN+rVV10, 5% for r²SCAN, 9% for PBEsol, 6% for LDA and 4% for HSE06.", "A doped cell's stress-free phases are searched twice, the second time harder. So a lower form may remain.", "Another quasi-random arrangement of the dopants changed 36 energies between phases by 5% on average, and 27 meV per formula unit at most."], "energy_over_the_wurtzite_phase_meV_per_formula_unit": {"layered hexagonal (held flat)": {"r²SCAN+rVV10": 42.6, "r²SCAN": 51.1, "PBEsol": 18.4, "LDA": 12.9, "HSE06": 41.2, "methods_agree_on_the_sign": "yes"}, "rock salt": {"r²SCAN+rVV10": 4.6, "r²SCAN": 46.3, "PBEsol": -62.3, "LDA": -81.6, "HSE06": 2.1, "methods_agree_on_the_sign": "no"}, "zinc blende": {"r²SCAN+rVV10": -10.1, "r²SCAN": -12.2, "PBEsol": -7.2, "LDA": -3.8, "HSE06": -5.2, "methods_agree_on_the_sign": "yes"}}, "lowest_of_these": {"r²SCAN+rVV10": "zinc blende", "r²SCAN": "zinc blende", "PBEsol": "rock salt", "LDA": "rock salt", "HSE06": "zinc blende"}, "changes": {"from": "AlN, stress-free", "the layered hexagonal (held flat) phase's energy over the wurtzite phase's, in meV per formula unit": {"r²SCAN+rVV10": -174.8, "r²SCAN": -176.3, "PBEsol": -166.3, "LDA": -168.3, "HSE06": -174.7, "methods_agree_on_the_sign": "yes"}, "the rock salt phase's energy over the wurtzite phase's, in meV per formula unit": {"r²SCAN+rVV10": -296.3, "r²SCAN": -295.9, "PBEsol": -271.0, "LDA": -275.6, "HSE06": -288.3, "methods_agree_on_the_sign": "yes"}, "the zinc blende phase's energy over the wurtzite phase's, in meV per formula unit": {"r²SCAN+rVV10": -58.0, "r²SCAN": -60.5, "PBEsol": -51.7, "LDA": -48.9, "HSE06": -57.5, "methods_agree_on_the_sign": "yes"}, "the wurtzite phase's gap, in eV": {"r²SCAN+rVV10": -4.58, "r²SCAN": -4.57, "PBEsol": -3.89, "LDA": -4.22, "HSE06": -4.69, "methods_agree_on_the_sign": "yes"}, "the wurtzite phase's last filled and first empty levels, in eV": {"HSE06": [2.36, -2.33]}}, "phases": {"wurtzite": {"search": "PET-MAD relaxed 51 starts, of which 51 kept this phase, and r²SCAN+rVV10 refined 2.", "r²SCAN+rVV10": {"a_A": 3.203, "c_A": 4.867, "c_over_a": 1.519, "mean_u": 0.4006, "least_and_most_buckling_of_a_column_A": [0.18, 0.62], "volume_per_cation_site_A3": 21.62, "by_element": {"Al": {"coordination": 3.8, "bond_A": 1.885, "bader_charge_e": 2.5}, "Ta": {"coordination": 4.0, "bond_A": 1.964, "bader_charge_e": 2.53}, "Li": {"coordination": 3.7, "bond_A": 2.023, "bader_charge_e": 0.87}, "N": {"coordination": 3.8, "bond_A": 1.91, "bader_charge_e": -2.3}}}, "r²SCAN": {"a_A": 3.206, "c_A": 4.885}, "PBEsol": {"a_A": 3.215, "c_A": 4.849}, "LDA": {"a_A": 3.19, "c_A": 4.8}, "gap_eV": {"r²SCAN+rVV10": 0.31, "r²SCAN": 0.33, "PBEsol": 0.22, "LDA": 0.2, "HSE06": 0.94}}, "layered hexagonal (held flat)": {"r²SCAN+rVV10": {"a_A": 3.348, "c_A": 4.233, "c_over_a": 1.264, "mean_u": 0.5, "least_and_most_buckling_of_a_column_A": [0.0, 0.0], "volume_per_cation_site_A3": 20.55, "by_element": {"Al": {"coordination": 4.3, "bond_A": 1.935, "bader_charge_e": 2.52}, "Ta": {"coordination": 4.5, "bond_A": 1.986, "bader_charge_e": 2.55}, "Li": {"coordination": 4.7, "bond_A": 2.09, "bader_charge_e": 0.88}, "N": {"coordination": 4.3, "bond_A": 1.958, "bader_charge_e": -2.32}}}, "r²SCAN": {"a_A": 3.353, "c_A": 4.241}, "PBEsol": {"a_A": 3.36, "c_A": 4.225}, "LDA": {"a_A": 3.333, "c_A": 4.186}, "gap_eV": {"r²SCAN+rVV10": 0.28, "r²SCAN": 0.3, "PBEsol": 0.12, "LDA": 0.08, "HSE06": 0.89}, "last_filled_and_first_empty_levels'_shifts_from_the_wurtzite_phase_eV": {"HSE06": [0.33, 0.29]}}, "rock salt": {"search": "PET-MAD relaxed 51 starts, of which 51 kept this phase, and r²SCAN+rVV10 refined 2.", "r²SCAN+rVV10": {"a_A": 4.115, "volume_per_cation_site_A3": 17.42, "by_element": {"Al": {"coordination": 5.7, "bond_A": 2.026, "bader_charge_e": 2.54}, "Ta": {"coordination": 5.6, "bond_A": 2.055, "bader_charge_e": 2.64}, "Li": {"coordination": 5.8, "bond_A": 2.131, "bader_charge_e": 0.88}, "N": {"coordination": 5.7, "bond_A": 2.044, "bader_charge_e": -2.34}}}, "r²SCAN": {"a_A": 4.121}, "PBEsol": {"a_A": 4.121}, "LDA": {"a_A": 4.087}, "gap_eV": {"r²SCAN+rVV10": 1.21, "r²SCAN": 1.25, "PBEsol": 0.82, "LDA": 0.75, "HSE06": 1.97}, "last_filled_and_first_empty_levels'_shifts_from_the_wurtzite_phase_eV": {"HSE06": [-0.99, 0.05]}}, "zinc blende": {"search": "PET-MAD relaxed 51 starts, of which 51 kept this phase, and r²SCAN+rVV10 refined 2.", "r²SCAN+rVV10": {"a_A": 4.443, "volume_per_cation_site_A3": 21.93, "by_element": {"Al": {"coordination": 3.9, "bond_A": 1.89, "bader_charge_e": 2.49}, "Ta": {"coordination": 3.9, "bond_A": 1.935, "bader_charge_e": 2.47}, "Li": {"coordination": 3.7, "bond_A": 2.04, "bader_charge_e": 0.87}, "N": {"coordination": 3.8, "bond_A": 1.911, "bader_charge_e": -2.28}}}, "r²SCAN": {"a_A": 4.45}, "PBEsol": {"a_A": 4.451}, "LDA": {"a_A": 4.414}, "gap_eV": {"r²SCAN+rVV10": 0.99, "r²SCAN": 1.0, "PBEsol": 0.74, "LDA": 0.73, "HSE06": 1.69}, "last_filled_and_first_empty_levels'_shifts_from_the_wurtzite_phase_eV": {"HSE06": [-0.53, 0.22]}}}, "r²SCAN+rVV10_structure_of_the_wurtzite_phase": {"cell_A": [[9.609, 0.0, 0.0], [0.0, 11.096, 0.0], [0.0, 0.0, 9.734]], "fractional_positions": {"Al": "0.9954 0.0021 0.0031; 0.1627 0.2471 0.9995; 0.0069 0.1609 0.2550; 0.1622 0.4065 0.2520; 0.9992 0.9972 0.5057; 0.1648 0.2441 0.5113; 0.0008 0.1669 0.7532; 0.1608 0.4100 0.7540; 0.0001 0.4990 0.9970; 0.0032 0.6737 0.2631; 0.1684 0.9279 0.2623; 0.9959 0.5010 0.5119; 0.1637 0.7564 0.5221; 0.9864 0.6614 0.7484; 0.1732 0.9351 0.7446; 0.3363 0.1697 0.2528; 0.4985 0.4001 0.2529; 0.5001 0.2437 0.5294; 0.3306 0.4914 0.0001; 0.5065 0.7569 0.9819; 0.5002 0.9352 0.2529; 0.4980 0.7626 0.5165; 0.4965 0.9200 0.7595; 0.8343 0.2416 0.9979; 0.6572 0.1608 0.2537; 0.6652 0.9961 0.5008; 0.8331 0.2397 0.5071; 0.6770 0.1568 0.7510; 0.8334 0.4111 0.7573; 0.6645 0.5000 0.9810; 0.8336 0.7581 0.9982; 0.8333 0.9299 0.2546; 0.6710 0.4998 0.5193; 0.8377 0.7585 0.5083; 0.6713 0.6703 0.7542; 0.8333 0.9204 0.7589", "Ta": "0.1680 0.7551 0.9430; 0.4970 0.2490 0.9417; 0.3273 0.6707 0.2229; 0.3303 0.4919 0.4969; 0.8339 0.4129 0.2428; 0.6684 0.6720 0.2466", "Li": "0.3405 0.0029 0.0038; 0.3369 0.9977 0.4954; 0.3242 0.1553 0.7426; 0.5035 0.4258 0.7448; 0.3493 0.6599 0.7439; 0.6656 0.9944 0.0039", "N": "0.0014 0.0018 0.1973; 0.1603 0.2503 0.1948; 0.9986 0.1643 0.4462; 0.1495 0.4178 0.4431; 0.9981 0.0037 0.6985; 0.1488 0.2561 0.6969; 0.9983 0.1672 0.9487; 0.1630 0.4194 0.9505; 0.0034 0.5054 0.1974; 0.1570 0.7549 0.1892; 0.9999 0.6644 0.4563; 0.1462 0.9041 0.4483; 0.9958 0.4977 0.7033; 0.1556 0.7499 0.7271; 0.9893 0.6611 0.9480; 0.1565 0.9209 0.9464; 0.3301 0.0055 0.2187; 0.5051 0.2481 0.1861; 0.3359 0.2061 0.4423; 0.5156 0.4188 0.4496; 0.3376 0.9860 0.6932; 0.5143 0.2465 0.7237; 0.3240 0.1769 0.9549; 0.4968 0.4275 0.9546; 0.3302 0.4902 0.2087; 0.5016 0.7584 0.1956; 0.3293 0.6701 0.4407; 0.5182 0.9060 0.4382; 0.3153 0.4929 0.6834; 0.5153 0.7490 0.7010; 0.3408 0.6599 0.9897; 0.4995 0.9094 0.9472; 0.6707 0.0030 0.2099; 0.8354 0.2451 0.1991; 0.6648 0.1693 0.4517; 0.8335 0.4154 0.4427; 0.6723 0.9973 0.6943; 0.8356 0.2503 0.6980; 0.6785 0.1673 0.9437; 0.8343 0.4140 0.9606; 0.6594 0.4982 0.1933; 0.8406 0.7534 0.1999; 0.6736 0.6621 0.4435; 0.8356 0.9167 0.4476; 0.6869 0.5083 0.7057; 0.8342 0.7527 0.6988; 0.6726 0.6659 0.9588; 0.8478 0.9114 0.9471"}}, "run_times": ["one phase's search with PET-MAD, and its r²SCAN+rVV10 relaxations in our DFT code, 6 runs (96 atoms): 108 to 349 s each on 8 vCPUs (AMD EPYC 9755, Intel Xeon).", "one route's r²SCAN+rVV10 relaxations and elastic bands in our DFT code, with starts and steps from PET-MAD (96 atoms): 1,006 s on 8 vCPUs (AMD EPYC 9755).", "r²SCAN+rVV10 single points in our DFT code, with a search for lower electronic states and Bader charges (96 atoms): 1,277 s on 8 vCPUs (AMD EPYC 9755).", "the phases, bands and saddle relaxed again in r²SCAN, in our DFT code, with steps from PET-MAD (96 atoms): 693 s on 8 vCPUs (AMD EPYC 9755).", "r²SCAN single points in our DFT code, with a search for lower electronic states (96 atoms): 1,471 s on 8 vCPUs (AMD EPYC 9755).", "the phases, bands and saddle relaxed again in PBEsol, in our DFT code, with steps from PET-MAD (96 atoms): 610 s on 8 vCPUs (AMD EPYC 9755).", "PBEsol single points in our DFT code, with a search for lower electronic states (96 atoms): 557 s on 8 vCPUs (AMD EPYC 9755).", "the phases, bands and saddle relaxed again in LDA, in our DFT code, with steps from PET-MAD (96 atoms): 437 s on 8 vCPUs (AMD EPYC 9755).", "LDA single points in our DFT code, with a search for lower electronic states (96 atoms): 358 s on 8 vCPUs (AMD EPYC 9755).", "HSE06 single points in our DFT code, with a search for lower electronic states (96 atoms): 129 s on one H100."]}